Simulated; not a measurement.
{"formula": "SrCa2Ag3", "space_group": "P4/mmm", "property": "optical response and colour of a metal", "method": {"name": "r²SCAN", "program": "dft", "known_error": "In our tests on 21 metals, its reflectance near 633 nm missed the measured one by 4 percentage points in the median, but by 19 to 28 in copper, TiN and AuAl₂, and in an earlier test by 38 in VN."}, "notes": ["The spectrum is that of independent particles, without local fields or spin–orbit coupling. The free electrons' damping isn't calculated, but taken as 0.1 eV. The transitions between bands are smeared by 0.1 eV, and their lifetimes, which would smooth peaks and dips, are left out.", "A reflectance is a flat surface's at normal incidence, and the colour is that of its mirror reflection in daylight. They and ε are means over polarisations. The film is free-standing and has that mean ε, and the sunlight is AM1.5G. The sphere is far smaller than the wavelength, and a value for a range is a mean over photon energy. The dip is the lowest clear local minimum from 390 to 750 nm, and its place is only rough.", "r²SCAN puts the filled d bands of Ag too high, so any transitions from them begin too low, in a true metal by some tenths of an eV.", "The lowest plasmon is taken as the first energy at which ε₁ rises through zero with an ε₂ under 2, or under 5 if that zero is sharp. The strongest peak of energy loss can lie far higher."], "values": {"unscreened_plasma_energy_of_free_electrons_eV": 5.58, "least_unscreened_plasma_energy_over_polarisations_eV": 5.23, "polarisation_of_plasmon_and_onset": "none, as they are those of the mean ε", "lowest_plasmon_eV": 7.18, "interband_onset_eV": null, "reflectance_percent": {"450 nm": 53, "550 nm": 59, "633 nm": 51, "650 nm": 50}, "permittivity_at_633_nm": {"ε1": -3.5, "ε2": 10}, "dip_in_reflectance": {"wavelength_nm": 670, "reflectance_percent": 50}, "interband_ε2": {"0.5 eV": 15, "0.75 eV": 5.1, "1 eV": 3.5, "1.25 eV": 4.3, "1.5 eV": 5.6, "2 eV": 10, "3 eV": 4.6, "5 eV": 2.9}, "plasmonic_quality_−ε1/ε2_at_633_nm": 0.34, "colour_CIELAB": {"L*": 80, "a*": -6, "b*": 4, "C*": 7}, "sunlight_absorbed_by_an_opaque_piece_percent": 33, "daylight_through_a_10_nm_film_percent": 42, "width_of_hyperbolic_range_eV": 0.0, "absorption_of_a_small_sphere_in_water_um2_per_um3": {"400 to 700 nm": 39, "700 to 1350 nm": 10}, "mean_interband_ε2_from_800_to_2500_nm": 5.4}, "structure": {"cell": {"a": 3.77, "c": 11.182}, "sites": [["Sr", "1a", 0, 0, 0], ["Ca", "2g", 0, 0, 0.3395], ["Ag", "1d", 0.5, 0.5, 0.5], ["Ag", "2h", 0.5, 0.5, 0.1876]], "relaxed_in": "r²SCAN", "starting_structure": "a calculated one from the Alexandria database"}, "ground_state": {"method": "r²SCAN", "program": "dft", "energy_above_hull_meV_per_atom": 43, "magnetic_order": "none"}, "notes_on_the_results": {"notes": ["The free electrons' plasma energy is 5.58 eV (5.7 across c and 5.2 along c). The mean ε₁ first rises through zero at 3.99 eV, but with an ε₂ of 2.3 that is too damped to count as a plasmon. With such a loss a zero counts only if its width is under a fifth of its energy, and this one's width is 1.30 eV. The lowest zero that is sharp, or has little loss, is the plasmon at 7.18 eV. By axis, the lowest plasmons are: 7.20 eV (a zero at 4.03 eV is too damped) across c and 3.89 eV along c.", "Up to 8 eV, the mean ε₂ of the transitions between bands has local peaks of 10 at 2.0 eV and 4.0 at 4.6 eV. It is already over 1 at 0.3 eV, the lowest energy that is looked at, so no onset is given. A clear window, in which it stays under 1 just above the plasmon, is looked for only where the plasmon lies under 5 eV.", "Between 0.5 and 5 eV, a small sphere of it in water absorbs with its most prominent peak at 3.56 eV, where its cross-section for each volume is 118 μm² per μm³ and ε is −2.4 + 2.2i for the polarisation that absorbs most. The sphere's plasmon needs ε₁ near −3.5 and a small ε₂.", "From 4.96 eV to 5.51 eV, ε₁ is negative for one polarisation and positive for another, and that is the widest of several such stretches. But to count as hyperbolic it has to be larger in size than ε₂ in both, and no such range is 0.05 eV wide. Within that stretch it comes nearest at 5.44 eV, where ε is 0.33 + 3.2i across c and −0.15 + 2.8i along c."]}, "run_times": {"this_property": ["r²SCAN single point with independent-particle optics (6 atoms, 384 k-points, 192-point k-mesh for the optics, 106 bands, k·p interpolation between the k-points): 37 s on 4 vCPUs (AMD EPYC)."]}}